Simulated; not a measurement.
{"formula": "MnFeV4O12", "space_group": "C2", "property": "vacancy", "of": {"defect": "Mn vacancy", "charge": 0}, "method": {"name": "r²SCAN+U (U = 1.7 eV on Mn, 2.5 eV on Fe and 1 eV on V) supercell, relaxed in a fixed cell", "program": "dft", "known_error": ""}, "notes": ["Only the neutral defect was calculated, though in a crystal with a gap a charged one may cost less.", "The remaining notes are on the crystal's structure and ground state.", "In our tests on oxides, the gap in r²SCAN with a U missed measured ones by 0.5 eV on average, and was about as often too wide as too narrow.", "r²SCAN+U can choose the wrong magnetic order, or give one to a crystal that really has none."], "caution": "Some of these results are doubtful; see the notes after them.", "values": {"formation_energy_with_its_atom_put_in_its_element_eV": null, "element_as": null, "change_of_net_moment_muB": null}, "structure": {"cell": {"a": 10.046, "b": 9.096, "c": 5.819, "beta": 110.56}, "sites": [["Mn", "2a", 0, -0.0004, 0], ["Fe", "2b", 0, 0.8239, 0.5], ["V", "4c", 0.2008, 0.5004, 0.4911], ["V", "4c", 0.2025, 0.3221, 0.9941], ["O", "4c", 0.1189, 0.8346, 0.8891], ["O", "4c", 0.1198, 0.9904, 0.399], ["O", "4c", 0.1374, 0.4165, 0.1986], ["O", "4c", 0.1404, 0.4039, 0.6992], ["O", "4c", 0.1437, 0.6714, 0.4689], ["O", "4c", 0.1508, 0.1493, 0.9745]], "relaxed_in": "r²SCAN+U (U = 1.7 eV on Mn, 2.5 eV on Fe and 1 eV on V)", "starting_structure": "a calculated one from the Materials Project"}, "ground_state": {"method": "r²SCAN+U", "program": "dft", "energy_above_hull_meV_per_atom": 8, "magnetic_order": "ferromagnetic"}, "notes_on_the_results": {"notes": ["Those differ slightly, which adds to the error of any difference between the runs, and can by itself fail a check.", "Its energy isn't settled. It changes how the orbitals are filled over 5.1 Å away, so the supercell has left the crystal's state. In a supercell of 72 atoms that repeats every 10.0 Å, the calculation gave 4.15 eV for the vacancy, against Mn's fitted energy. The cell's net moment changed by −3.00 μB. A lone vacancy's energy in this crystal may be very different, so nothing here counts as a value. A learned potential (PET-OMat) gave DFT its first guess. Four further starting structures for DFT had a new bond between two of the vacancy's anions, or one anion moved into the empty site. Those gave no clearly lower form."]}, "run_times": {"this_property": ["The learned potential PET-OMat, relaxations of a supercell with a vacancy (71 atoms, 1 defect position): 2.4 min on 16 vCPUs (Intel Xeon).", "r²SCAN+U single point, 6 runs (spin-polarised): from 15 s (18 atoms, 108 k-points) to 3.2 min (72 atoms, 3×3×3 k-mesh) on 16 vCPUs (AMD EPYC), summing to 11 min.", "r²SCAN+U single point (18 atoms, 24 k-points, spin-polarised): 22 s on 4 vCPUs (Intel Xeon).", "r²SCAN+U relaxation in a fixed cell, 16 runs (6 k-points, spin-polarised): from 92 s (71 atoms, 7 steps) to 9.4 min (71 atoms, 24 steps) on 16 vCPUs, summing to 79 min.", "r²SCAN+U single point, with its SCF unconverged (71 atoms, 6 k-points, spin-polarised): 7.8 min on 16 vCPUs (AMD EPYC).", "r²SCAN+U single point, 2 runs (71 atoms, 6 k-points, spin-polarised): 5.4 to 32 min each on 16 vCPUs (AMD EPYC).", "Together these used 37 vCPU-hours.", "Its runs, timed or not, include those on the perfect crystal, but not any shared ones behind its element's energy."]}}